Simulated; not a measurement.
{"case": "Tl in place of Ge at the interface of GaAs on Ge(001)", "method": "The results below are calculated by density functional theory, and not measured. Each follows the name of its functional. The learned potential PET-MAD relaxed 104 starting structures. From its lowest and displacements of the best, r²SCAN in our DFT code (PAW, 500 eV, Gaussian smearing of 0.1 eV) relaxed 13 to 0.02 eV/Å on a shifted 3×3 k-mesh, and gave the listed sites' values on 7×7. The cell keeps the clean superlattice's size. HSE06, also in our DFT code, ran on the whole cell at r²SCAN's structures. Its value is its difference from r²SCAN on 2×2, added to r²SCAN's. Taking that on 2×2 with another shift instead moves the energies and shifts that are given by up to 0.03 eV. For 1 of HSE06's sites our DFT code warned that a state with a gap or unpaired electrons might lie lower, which wasn't pursued. Band edges are the bulk crystal's in the same functional, placed in the cell by the potential at its atoms. For the lower density, only each region's lowest site, and any undistorted rival of a distorted one, were relaxed again by r²SCAN in a wider cell, with spin where they had it and values on 4×4. The meshes leave a change of under about 0.03 eV between the densities unresolved. A site has spin only where a moment is given. Nothing has spin–orbit coupling.", "check_against_measurements": "Eight partition energies, of B, P and As between Si or Ge and SiGe and of Be and Zn at junctions on GaAs and InP, were compared with values worked out from measured concentrations, after scaling to the measured alloy where that differed. r²SCAN had the preferred side right in all eight and missed them by 0.05 eV (root mean square), and HSE06 by 0.07 eV, against 0.12 eV for guessing no preference. Arsenic was tested only against Ge, and the values on Si are means over two ordered alloys, of which that with 25% Ge gave P no preference. No measurement tested the segregation energies to the interface itself, the shifts, the offsets, any interstitial, any other dopant or host, or any other sort of junction.", "numerical_checks": "In 13 cases at such junctions, r²SCAN single points in VASP came within 0.02 eV of our DFT code's for one segregation energy each and any shift, and a finer k-mesh moved those by up to 0.02 eV. A longer search found no lower site for that energy. In eight more, with Li, Na, Cu, Br, Tl, Pb, Sc and Cd, r²SCAN in VASP came within 0.03 eV.", "limits": "This is one ordered interface at 0 K, with one dopant atom in each cell. It has no steps, dislocations, vacancies, clusters or second phases, which can dominate a real sample, and nothing tests whether so much of the dopant would dissolve.", "interface": "Calculated figures here are r²SCAN's, unless another method is named. The cell is a coherent (001) superlattice of 28 Å of Ge and 28 Å of GaAs, in the diamond and zinc-blende structures, at r²SCAN's lattice constant of Ge (a = 5.676 Å). The GaAs is stretched by 0.2% in the plane. Each interface has one plane of Ge and Ga in a chequered pattern, between a plane of Ge and one of As, which keeps it neutral. In r²SCAN the clean cell has a gap of only 0.23 eV on a k-mesh through Γ, so a small shift of the bands can move charge between the layers. The atoms and the period were relaxed in r²SCAN from the ideal lattice's sites. No other arrangement was tried, and there are no dislocations.", "definitions": "The segregation energy is that of the cell with Tl on the lowest site found at the interface, less that with it on the lowest found in one side's interior, both in place of Ge. It is negative where the dopant prefers the interface, which reaches from about 3.5 Å under the boundary to 3.6 Å over it. The boundary is the height at which Ge, below, meets GaAs. The energies in sites count from that lowest site at the interface. Every cell is neutral and has one dopant, so in an interior too the dopants form a sheet. Its carriers can pass to the other side, 1 to 2 nm away, so that reference isn't a bulk crystal's at a set Fermi level. The shift is the rise that the dopant gives to the bands of GaAs against those of Ge, from the electrostatic potential at each side's deep atoms, followed along its slope to the boundary. Only one of the cell's two interfaces is doped. An offset is the edge of GaAs less that of Ge. Tl was also tried as an interstitial, with DFT only where the potential put that near the lowest. Sites that replace different atoms are compared at the chemical potentials that the crystals Ge and GaAs set. It wasn't tried in place of Ga or As, where it may lie lower.", "dopant_density_in_1e14_per_cm2": 1.55, "segregation_energy_eV": {"from the interior of Ge": {"r2SCAN": -0.6, "HSE06": -0.62}}, "band_offset_shift_eV": {"r2SCAN": null, "HSE06": null}, "lowest_site_at_the_interface": {"relaxed_in": "r2SCAN", "place": "the first atomic layer of Ge", "sort": "in place of Ge", "height_over_the_boundary_A": 0.0, "neighbours": "2 Ge at 2.64 Å and 2 As at 2.65 Å", "replaces_atom": 79}, "band_offsets_eV": {"r2SCAN": {"clean": {"valence": -0.75, "conduction": -0.16}}, "HSE06": {"clean": {"valence": -0.8, "conduction": -0.23}}}, "at_a_lower_density_in_r2SCAN": {"dopant_density_in_1e14_per_cm2": 0.78, "segregation_energy_eV": {"from the interior of Ge": -0.59}, "band_offset_shift_eV": null, "neighbours_at_the_interface": "2 Ge at 2.61 Å and 2 As at 2.67 Å"}, "sites": [{"relaxed_in": "r2SCAN", "place": "the interior of Ge", "sort": "in place of Ge", "height_over_the_boundary_A": -15.6, "neighbours": "4 Ge at 2.59 Å", "replaces_atom": 33, "counts_as_the_interface": false, "energy_eV": {"r2SCAN": 0.6, "HSE06": 0.62}}, {"relaxed_in": "r2SCAN", "place": "the seventh atomic layer of Ge", "sort": "in place of Ge", "height_over_the_boundary_A": -8.5, "neighbours": "4 Ge at 2.59 Å", "replaces_atom": 53, "counts_as_the_interface": false, "energy_eV": {"r2SCAN": 0.61}}, {"relaxed_in": "r2SCAN", "place": "the third atomic layer of Ge", "sort": "in place of Ge", "height_over_the_boundary_A": -2.8, "neighbours": "4 Ge at 2.57 to 2.63 Å", "replaces_atom": 69, "counts_as_the_interface": true, "energy_eV": {"r2SCAN": 0.61}, "band_offset_shift_eV": {"r2SCAN": null}}, {"relaxed_in": "r2SCAN", "place": "the second atomic layer of Ge", "sort": "in place of Ge", "height_over_the_boundary_A": -1.4, "neighbours": "3 Ge at 2.57 to 2.65 Å and 1 Ga at 2.62 Å", "replaces_atom": 73, "counts_as_the_interface": true, "energy_eV": {"r2SCAN": 0.65}, "band_offset_shift_eV": {"r2SCAN": null}}, {"relaxed_in": "r2SCAN", "place": "the first atomic layer of Ge", "sort": "in place of Ge", "height_over_the_boundary_A": 0.0, "neighbours": "2 Ge at 2.64 Å and 2 As at 2.65 Å", "replaces_atom": 79, "counts_as_the_interface": true, "energy_eV": {"r2SCAN": 0.0, "HSE06": 0.0}, "band_offset_shift_eV": {"r2SCAN": null, "HSE06": null}}], "change_in_an_electrons_potential_energy": {"about": "In r²SCAN, with the dopant on that lowest site: the median over the other atoms in slices of 4 Å, against the deep atoms of Ge.", "height_over_the_boundary_A": [-25, -22, -18, -14, -10, -6, -2, 2, 6, 10, 14, 18, 22, 26, 28], "eV": [0.01, 0.0, -0.01, -0.01, 0.02, 0.05, 0.13, 0.33, 0.29, 0.24, 0.19, 0.14, 0.1, 0.06, 0.03]}, "why_null": ["For r²SCAN's shift, HSE06's shift, the lower density's shift and a shift in sites: the doped cell has a partly filled band or bent bands, so that the shift depends on where it's read."], "structures": {"about": "Cartesian positions in Å, both relaxed in r²SCAN. The doped one has the lowest site at the interface, and began from PET-MAD's relaxed structure. Atoms count from 1.", "cell": [[8.0271, 0.0, 0.0], [0.0, 8.0271, 0.0], [0.0, 0.0, 56.6825]], "boundary_z": 27.61, "clean": ["Ge 1.981 0.001 0.694", "Ge 5.995 4.014 0.694", "Ge 6.045 0.001 0.694", "Ge 2.031 4.014 0.694", "Ge 2.006 2.007 2.114", "Ge 6.020 6.021 2.114", "Ge 2.006 6.021 2.114", "Ge 6.020 2.007 2.114", "Ge 4.013 2.020 3.535", "Ge -0.001 6.034 3.535", "Ge 4.013 6.009 3.535", "Ge -0.001 1.995 3.535", "Ge -0.001 0.001 4.963", "Ge 4.013 4.015 4.963", "Ge 4.013 0.001 4.942", "Ge -0.001 4.015 4.942", "Ge 2.011 0.001 6.373", "Ge 6.024 4.015 6.373", "Ge 6.015 0.001 6.373", "Ge 2.001 4.015 6.373", "Ge 2.006 2.008 7.792", "Ge 6.020 6.022 7.792", "Ge 2.006 6.022 7.792", "Ge 6.020 2.008 7.792", "Ge 4.013 2.010 9.212", "Ge -0.001 6.024 9.212", "Ge 4.013 6.020 9.212", "Ge -0.001 2.007 9.212", "Ge -0.001 0.002 10.633", "Ge 4.013 4.015 10.633", "Ge 4.013 0.002 10.630", "Ge -0.001 4.015 10.630", "Ge 2.006 0.002 12.051", "Ge 6.020 4.015 12.051", "Ge 6.019 0.002 12.051", "Ge 2.005 4.015 12.052", "Ge 2.006 2.009 13.471", "Ge 6.019 6.022 13.471", "Ge 2.006 6.022 13.471", "Ge 6.019 2.009 13.471", "Ge 4.013 2.008 14.891", "Ge -0.001 6.021 14.891", "Ge 4.013 6.023 14.891", "Ge -0.001 2.009 14.891", "Ge -0.001 0.002 16.309", "Ge 4.013 4.015 16.309", "Ge 4.013 0.002 16.312", "Ge -0.001 4.015 16.312", "Ge 2.004 0.002 17.730", "Ge 6.017 4.015 17.730", "Ge 6.021 0.002 17.730", "Ge 2.008 4.015 17.730", "Ge 2.006 2.008 19.150", "Ge 6.019 6.022 19.150", "Ge 2.006 6.022 19.150", "Ge 6.019 2.008 19.150", "Ge 4.013 2.003 20.569", "Ge -0.001 6.017 20.569", "Ge 4.013 6.026 20.569", "Ge -0.001 2.013 20.569", "Ge -0.001 0.001 21.979", "Ge 4.013 4.015 21.979", "Ge 4.012 0.001 22.000", "Ge -0.001 4.015 22.000", "Ge 1.993 0.001 23.407", "Ge 6.007 4.014 23.407", "Ge 6.032 0.001 23.407", "Ge 2.018 4.014 23.407", "Ge 2.006 2.007 24.828", "Ge 6.019 6.021 24.828", "Ge 2.006 6.021 24.828", "Ge 6.019 2.007 24.828", "Ge 4.012 2.032 26.247", "Ge -0.001 6.046 26.247", "Ge 4.012 5.996 26.247", "Ge -0.001 1.982 26.247", "Ga -0.001 0.000 27.627", "Ga 4.013 4.014 27.627", "Ge 4.013 0.000 27.606", "Ge -0.001 4.014 27.606", "As 2.015 0.000 29.082", "As 6.029 4.013 29.082", "As 6.010 0.000 29.082", "As 1.997 4.013 29.082", "Ga 2.006 2.007 30.497", "Ga 6.020 6.020 30.497", "Ga 2.006 6.020 30.497", "Ga 6.019 2.006 30.497", "As 4.013 2.020 31.912", "As -0.001 6.034 31.912", "As 4.013 6.005 31.911", "As -0.001 1.992 31.912", "Ga -0.001 -0.001 33.339", "Ga 4.013 4.013 33.339", "Ga 4.013 -0.001 33.315", "Ga -0.001 4.013 33.315", "As 2.012 -0.001 34.741", "As 6.025 4.013 34.741", "As 6.014 -0.001 34.741", "As 2.001 4.013 34.741", "Ga 2.006 2.006 36.155", "Ga 6.020 6.019 36.155", "Ga 2.006 6.019 36.155", "Ga 6.020 2.006 36.155", "As 4.013 2.007 37.570", "As -0.001 6.021 37.570", "As 4.013 6.017 37.570", "As -0.001 2.004 37.570", "Ga 0.000 -0.001 38.985", "Ga 4.013 4.012 38.985", "Ga 4.013 -0.001 38.982", "Ga 0.000 4.012 38.982", "As 2.007 -0.001 40.398", "As 6.020 4.012 40.398", "As 6.019 -0.001 40.398", "As 2.006 4.012 40.398", "Ga 2.007 2.005 41.812", "Ga 6.020 6.019 41.812", "Ga 2.007 6.019 41.812", "Ga 6.020 2.005 41.812", "As 4.013 2.005 43.226", "As 0.000 6.018 43.226", "As 4.013 6.019 43.226", "As 0.000 2.006 43.226", "Ga 0.000 -0.001 44.639", "Ga 4.013 4.012 44.639", "Ga 4.013 -0.002 44.641", "Ga 0.000 4.012 44.641", "As 2.005 -0.001 46.054", "As 6.019 4.012 46.054", "As 6.022 -0.001 46.054", "As 2.008 4.012 46.054", "Ga 2.007 2.005 47.468", "Ga 6.020 6.019 47.468", "Ga 2.007 6.019 47.468", "Ga 6.020 2.005 47.468", "As 4.013 2.000 48.882", "As 0.000 6.014 48.882", "As 4.013 6.025 48.882", "As 0.000 2.011 48.882", "Ga 0.000 -0.001 50.284", "Ga 4.013 4.013 50.284", "Ga 4.013 -0.001 50.309", "Ga 0.000 4.013 50.309", "As 1.992 -0.001 51.712", "As 6.006 4.013 51.712", "As 6.034 -0.001 51.712", "As 2.021 4.013 51.712", "Ga 2.006 2.006 53.127", "Ga 6.020 6.020 53.127", "Ga 2.006 6.020 53.127", "Ga 6.020 2.006 53.127", "As 4.013 1.998 54.542", "As 0.000 6.011 54.542", "As 4.013 6.029 54.542", "As 0.000 2.016 54.542", "Ga 0.000 0.000 55.997", "Ga 4.013 4.014 55.997", "Ge 4.013 0.000 56.018", "Ge 0.000 4.014 56.018"], "doped": ["Ge 1.963 -0.034 0.616", "Ge 5.977 3.979 0.616", "Ge 6.027 -0.034 0.616", "Ge 2.013 3.979 0.616", "Ge 1.989 1.973 2.031", "Ge 6.002 5.986 2.031", "Ge 1.988 5.986 2.031", "Ge 6.002 1.973 2.031", "Ge 3.995 1.984 3.447", "Ge -0.018 5.998 3.448", "Ge 3.995 5.973 3.447", "Ge -0.018 1.960 3.448", "Ge -0.018 -0.035 4.872", "Ge 3.996 3.979 4.872", "Ge 3.996 -0.035 4.850", "Ge -0.018 3.979 4.851", "Ge 1.994 -0.035 6.277", "Ge 6.007 3.978 6.278", "Ge 5.997 -0.035 6.277", "Ge 1.984 3.978 6.277", "Ge 1.990 1.971 7.692", "Ge 6.002 5.985 7.692", "Ge 1.990 5.985 7.692", "Ge 6.002 1.971 7.692", "Ge 3.996 1.973 9.109", "Ge -0.017 5.987 9.107", "Ge 3.996 5.983 9.109", "Ge -0.017 1.968 9.107", "Ge -0.017 -0.036 10.526", "Ge 3.996 3.978 10.526", "Ge 3.996 -0.036 10.524", "Ge -0.017 3.978 10.519", "Ge 1.990 -0.036 11.942", "Ge 6.005 3.978 11.938", "Ge 6.003 -0.036 11.942", "Ge 1.987 3.978 11.938", "Ge 1.988 1.973 13.356", "Ge 6.006 5.982 13.355", "Ge 1.988 5.982 13.356", "Ge 6.005 1.973 13.355", "Ge 3.997 1.975 14.768", "Ge -0.017 5.983 14.776", "Ge 3.997 5.980 14.768", "Ge -0.017 1.973 14.776", "Ge -0.017 -0.036 16.188", "Ge 3.997 3.978 16.189", "Ge 3.997 -0.036 16.173", "Ge -0.017 3.978 16.196", "Ge 1.997 -0.036 17.594", "Ge 6.001 3.978 17.611", "Ge 5.996 -0.035 17.594", "Ge 1.993 3.978 17.611", "Ge 1.999 1.962 19.016", "Ge 5.995 5.994 19.016", "Ge 1.999 5.993 19.017", "Ge 5.995 1.962 19.017", "Ge 3.997 1.965 20.449", "Ge -0.017 6.003 20.414", "Ge 3.997 5.992 20.448", "Ge -0.016 1.953 20.413", "Ge -0.017 -0.035 21.860", "Ge 3.996 3.979 21.860", "Ge 3.996 -0.035 21.886", "Ge -0.017 3.978 21.782", "Ge 1.979 -0.035 23.297", "Ge 6.041 3.978 23.222", "Ge 6.014 -0.035 23.296", "Ge 1.952 3.979 23.221", "Ge 1.952 2.009 24.690", "Ge 6.042 5.948 24.689", "Ge 1.951 5.948 24.689", "Ge 6.041 2.008 24.690", "Ge 3.996 2.122 26.002", "Ge -0.017 6.028 26.181", "Ge 3.996 5.835 26.001", "Ge -0.016 1.931 26.180", "Ga -0.018 -0.034 27.633", "Ga 3.995 3.980 27.609", "Tl 3.992 -0.035 27.528", "Ge -0.018 3.979 27.535", "As 1.892 -0.034 29.138", "As 6.024 3.980 29.040", "As 6.097 -0.034 29.136", "As 1.967 3.980 29.040", "Ga 1.952 1.974 30.500", "Ga 6.039 5.986 30.499", "Ga 1.953 5.985 30.501", "Ga 6.038 1.974 30.500", "As 3.995 1.993 31.874", "As -0.018 5.959 31.951", "As 3.996 5.968 31.874", "As -0.019 2.000 31.951", "Ga -0.018 -0.034 33.322", "Ga 3.995 3.980 33.312", "Ga 3.995 -0.034 33.278", "Ga -0.019 3.980 33.374", "As 2.000 -0.033 34.719", "As 5.986 3.980 34.749", "As 5.991 -0.034 34.719", "As 2.004 3.980 34.749", "Ga 1.997 1.966 36.141", "Ga 5.993 5.994 36.142", "Ga 1.997 5.994 36.141", "Ga 5.993 1.966 36.142", "As 3.995 1.968 37.562", "As -0.018 5.991 37.545", "As 3.995 5.992 37.562", "As -0.018 1.969 37.545", "Ga -0.018 -0.034 38.959", "Ga 3.995 3.980 38.962", "Ga 3.995 -0.034 38.973", "Ga -0.018 3.980 38.951", "As 1.985 -0.034 40.377", "As 6.004 3.980 40.370", "As 6.005 -0.034 40.376", "As 1.986 3.980 40.370", "Ga 1.986 1.975 41.781", "Ga 6.003 5.985 41.781", "Ga 1.986 5.985 41.781", "Ga 6.003 1.975 41.781", "As 3.995 1.973 43.191", "As -0.019 5.985 43.195", "As 3.995 5.986 43.191", "As -0.019 1.975 43.195", "Ga -0.019 -0.034 44.599", "Ga 3.995 3.980 44.599", "Ga 3.995 -0.034 44.600", "Ga -0.019 3.980 44.605", "As 1.987 -0.034 46.012", "As 5.999 3.980 46.013", "As 6.003 -0.034 46.012", "As 1.990 3.980 46.013", "Ga 1.988 1.973 47.420", "Ga 6.001 5.987 47.420", "Ga 1.988 5.987 47.420", "Ga 6.001 1.973 47.420", "As 3.995 1.967 48.832", "As -0.019 5.981 48.832", "As 3.995 5.992 48.832", "As -0.019 1.978 48.832", "Ga -0.019 -0.034 50.227", "Ga 3.995 3.980 50.227", "Ga 3.995 -0.034 50.253", "Ga -0.019 3.980 50.252", "As 1.973 -0.034 51.653", "As 5.987 3.980 51.653", "As 6.016 -0.034 51.653", "As 2.002 3.980 51.653", "Ga 1.988 1.973 53.061", "Ga 6.002 5.987 53.061", "Ga 1.988 5.987 53.061", "Ga 6.002 1.973 53.061", "As 3.995 1.963 54.473", "As -0.019 5.977 54.473", "As 3.995 5.996 54.473", "As -0.019 1.982 54.473", "Ga -0.018 -0.034 55.922", "Ga 3.995 3.980 55.922", "Ge 3.995 -0.034 55.944", "Ge -0.018 3.980 55.944"]}, "run_times": ["r²SCAN relaxation in our DFT code, 14 runs (160 atoms): 316 to 755 s each on 16 vCPUs (AMD EPYC, Intel Xeon).", "search of the dopant's sites with the learned potential PET-MAD (160 atoms): 286 s on 16 vCPUs (AMD EPYC).", "r²SCAN single point in our DFT code, 11 runs (160 atoms): 276 to 703 s each on 32 vCPUs (AMD EPYC, Intel Xeon).", "HSE06 single point in our DFT code, 6 runs (160 atoms): 139 to 221 s each on 32 vCPUs (AMD EPYC).", "r²SCAN single point in our DFT code, 6 runs (160 atoms): 76 to 191 s each on 16 vCPUs (AMD EPYC).", "r²SCAN relaxation in our DFT code, 3 runs (320 atoms): 435 to 564 s each on 32 vCPUs (AMD EPYC, Intel Xeon).", "r²SCAN single point in our DFT code, 3 runs (320 atoms): 806 to 1,082 s each on 60 vCPUs (Intel Xeon).", "r²SCAN band edges of a bulk crystal in our DFT code, 4 runs (2 atoms): 4 to 8 s each on 16 vCPUs (AMD EPYC).", "HSE06 band edges of a bulk crystal in our DFT code, 2 runs (2 atoms): 6 to 7 s each on 16 vCPUs (AMD EPYC)."]}